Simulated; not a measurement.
{"formula": "Tl4Te2Se5", "space_group": "Cm", "property": "relaxed structure and formation energy", "method": {"name": "r²SCAN+rVV10", "program": "our DFT code"}, "notes": ["The values with spin–orbit coupling rest on a further run, with no atom moved. All the others leave it out. In our tests on six compounds, our DFT code and VASP differed by 0.01 eV per atom on average in the coupling's effect on the formation energy.", "Without spin–orbit coupling, which lowers free atoms of Tl, Pb, Bi and Po, the cohesive energy is too high.", "A label such as Tl1 counts that element's sites, in the structure's order.", "The formation energy is relative to hcp Tl, trigonal Te and trigonal Se.", "Without spin–orbit coupling, a narrow gap in r²SCAN+rVV10 of a compound of Sb, Te, Hg or Tl can be too wide as well as too narrow."], "caution": "Some of these results are doubtful; see the notes after them.", "values": {"formation_energy_eV_per_atom": -0.229, "energy_above_hull_meV_per_atom": 60, "cohesive_energy_eV_per_atom": 2.77, "band_gap_eV": 0.65, "gap_is_direct": false, "least_direct_gap_eV": 0.8, "density_g_per_cm3": 7.06, "volume_Å3_per_atom": 31.38, "magnetic_order": "none", "formation_energy_with_spin_orbit_eV_per_atom": -0.182, "band_gap_with_spin_orbit_eV": 0.57, "least_direct_gap_with_spin_orbit_eV": 0.7, "dimensions_of_bonding": 3, "is_polar": true, "nearest_neighbours_Å": {"Te–Se": 2.5, "Tl–Se": 3.0}, "neighbours": {"Tl1": "5 Se (1 at 3.00, 2 at 3.22 and 2 at 3.44 Å) and 2 Tl at 3.37 and 3.70 Å [2 more Se at 3.87 Å]", "Tl2": "5 Se (1 at 3.03, 2 at 3.12 and 2 at 3.46 Å), 1 Tl at 3.37 Å and 1 Te at 3.50 Å [1 more Te at 3.70 Å]", "Tl3": "2 Se at 3.15 Å, 2 Te at 3.45 and 3.71 Å and 1 Tl at 3.74 Å [TlSe₂Te₂, with angles of 73, 106, 116 and 121°; 2 more Te at 4.09 Å]", "Tl4": "6 Se (2 at 3.18, 2 at 3.36 and 2 at 3.77 Å), 1 Te at 3.69 Å and 2 Tl at 3.70 and 3.74 Å [1 more Te at 3.97 Å]", "Te1": "2 Se at 2.54 Å (102° apart) and 3 Tl (1 at 3.45, 1 at 3.50 and 1 at 3.69 Å)", "Te2": "3 Se (1 at 2.50 and 2 at 2.57 Å) and 2 Tl at 3.70 and 3.71 Å", "Se1": "1 Te at 2.50 Å and 2 Tl at 3.00 and 3.03 Å", "Se2": "1 Te at 2.54 Å and 3 Tl (1 at 3.18, 1 at 3.22 and 1 at 3.44 Å)", "Se3": "1 Te at 2.57 Å and 6 Tl at 3.12 to 3.87 Å"}, "lowest_mixture_of_other_formulas": [{"formula": "Tl2TeSe3", "space_group": "Pnma", "share_of_atoms": 0.545, "formation_energy_eV_per_atom": -0.279, "structure_is_by_analogy": true}, {"formula": "Tl4TeSe4", "space_group": "C2", "share_of_atoms": 0.409, "formation_energy_eV_per_atom": -0.336, "structure_is_by_analogy": true}, {"formula": "Te", "share_of_atoms": 0.045}], "energy_above_that_mixture_meV_per_atom": 60}, "structure": {"cell": {"a": 10.577, "b": 7.512, "c": 8.759, "beta": 97.24}, "sites": [["Tl", "2a", 0, 0, 0], ["Tl", "2a", 0.1558, 0, 0.6868], ["Tl", "2a", 0.5013, 0, 0.3925], ["Tl", "2a", 0.6729, 0, 0.7925], ["Te", "2a", 0.3924, 0, 1.0045], ["Te", "2a", 0.8545, 0, 0.4224], ["Se", "2a", 0.0735, 0, 0.3426], ["Se", "4b", 0.2658, 0.2627, 0.0859], ["Se", "4b", 0.3792, 0.2501, 0.6235]], "relaxed_in": "r²SCAN+rVV10", "before_relaxation": {"source": "a calculated one from the Alexandria database", "space_group": "Cm", "cell": {"a": 11.186, "b": 7.613, "c": 9.142, "beta": 90.13}, "sites": [["Tl", "2a", 0, 0, 0], ["Tl", "2a", 0.1298, 0, 0.6453], ["Tl", "2a", 0.4448, 0, 0.3265], ["Tl", "2a", 0.6775, 0, 0.8275], ["Te", "2a", 0.362, 0, 0.9274], ["Te", "2a", 0.8493, 0, 0.4177], ["Se", "2a", 0.06, 0, 0.3184], ["Se", "4b", 0.2783, 0.2562, 0.0792], ["Se", "4b", 0.3597, 0.242, 0.5991]]}}, "notes_on_the_results": {"notes": ["DFT reaches this structure both by itself and after a learned potential has taken the relaxation's first steps. No distortion of lower symmetry was looked for, except any that an order of spins or orbitals brings, so the crystal may be unstable against one.", "The hull is built from a list of measured and predicted phases of these elements, in the same method. Most of those were relaxed by a learned potential and then loosely by DFT, which in a few left the potential's cell as it was. Where a further search of such a phase's structure and magnetic order ended lower and lowers the hull, that result counts.", "With a gap as narrow as this crystal's, r²SCAN+rVV10 can put the wrong valley lowest, as it does in Ge.", "The crystal's relaxation moved far from the starting structure.", "Through its 2 to 6 Se, each Tl shares a face with 0 to 1 Te, edges with 1 to 6 Tl and 0 to 1 Te, and corners with 4 to 8 Tl (Tl–Se–Tl 89 to 178°) and 2 to 4 Te. Through its 2 Se, Te1 shares an edge with 1 Tl, and corners with 4 Tl. Through its 3 Se, Te2 shares a face with 1 Tl, an edge with 1 Tl, and corners with 7 Tl.", "Another structure of this formula, one from Alexandria in space group Cm too, is level with the crystal, and has nearly the same volume.", "No moments survive from a start with parallel spins.", "The band gap is indirect, from a point near k = (0.92, 0, −0.3) to Γ. The least direct gap lies at a point near k = (0.92, 0, −0.3). Here k is in the reciprocal axes of the conventional cell."], "on_the_method": {"known_error": "On compounds with a large volume per atom in our tests, it missed measured formation enthalpies by 0.06 eV per atom and volumes by 1.7% on average. Its competing phases and elements may have used any of our builds. Put on one zero, their energies agreed within 0.13 meV per atom in nine of ten, but about one magnetic run in fifty ended in another state."}}, "run_times": {"relaxation_and_ground_state": ["The learned potential PET-MAD, first guess at the structure, which DFT may not use (11 atoms): 9 s on 4 vCPUs (Intel Xeon).", "Our DFT code, r²SCAN+rVV10 single point, 3 runs (11 atoms): from 29 s (45 k-points) to 37 s (30 k-points, spin-polarised) on 4 vCPUs (Intel Xeon), summing to 1.7 min.", "Our DFT code, r²SCAN+rVV10 relaxation, 5 runs (11 atoms): from 10 s (30 k-points, 2 steps) to 55 s (60 k-points, 11 steps) on 16 vCPUs (Intel Xeon), summing to 2.7 min.", "Our DFT code, r²SCAN+rVV10 single point with band energies, 2 runs (11 atoms, 72 k-points): 20 s (bands at 53 k-points) and 30 s (bands at 125 k-points) on 16 vCPUs (Intel Xeon).", "Our DFT code, r²SCAN+rVV10 single point with band energies, 2 runs (11 atoms, 72 k-points, bands at 10 k-points): 38 to 42 s each on 4 vCPUs (Intel Xeon).", "Our DFT code, r²SCAN+rVV10+SOC single point with band energies (11 atoms, 45 k-points, bands at 12 k-points): 42 s on 16 vCPUs (Intel Xeon).", "Together these used 80 vCPU-minutes."]}}